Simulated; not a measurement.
{"formula": "Y2GeO5", "space_group": "C2/c", "property": "orbital make-up of the electronic states", "method": {"name": "r²SCAN, with Löwdin's projections of the states", "program": "our DFT code", "known_error": "In our tests on 61 crystals, our DFT code and VASP agreed within 0.05 eV on a centre and 1 point on a share nine times in ten, but another choice of orbitals often changes a share by 10 to 60% of itself, and typically moves a centre by 0.1 eV, or by 0.3 for an early metal's d and 0.7 for a metal's p."}, "notes": ["Our DFT code projects the states on free atoms' orbitals, made orthogonal by Löwdin's method, and our own script averages over energy, so counts and shares are approximate.", "A shell's centre is the mean energy of the middle 80% of its filled states, over all its element's atoms, and its marks are the means around their 10% and 90% points. Its count includes its share of the bonds, so a formally empty shell has one too.", "What a shell has below the lowest energy that is counted, as in the 2s bands of N, O and F, is left out, so its count can be short.", "Energies are from the valence-band top, and states are counted down to −12 eV, or −17 for Ge 4s. A shell may have gaps between its marks, so its centre is a mean and needn't be a level. Weight in a distant band can pull a mark far out, and the centre too.", "The shares of the highest filled and the lowest empty state are means over any states that are degenerate with them. Those within 0.3 eV can differ, since a flatter band nearby can outweigh that state.", "The d shell of Y is wide enough to take in part of the neighbours' states, so its weight in the filled states can be too high.", "The remaining notes are on the crystal's structure and ground state.", "The gap in r²SCAN is typically 20 to 30% too narrow, by our tests."], "caution": "Some of these results are doubtful; see the notes after them.", "structure": {"cell": {"a": 14.876, "b": 6.838, "c": 10.467, "beta": 121.89}, "sites": [["Y", "8f", 0.0351, 0.2422, 0.4649], ["Y", "8f", 0.1376, 0.1278, 0.8371], ["Ge", "8f", 0.1848, 0.4056, 0.3084], ["O", "8f", 0.0168, 0.0973, 0.8972], ["O", "8f", 0.0842, 0.4953, 0.1341], ["O", "8f", 0.1167, 0.2029, 0.3232], ["O", "8f", 0.1965, 0.1542, 0.6757], ["O", "8f", 0.2043, 0.4258, 0.9458]], "relaxed_in": "r²SCAN", "starting_structure": "a measured one from the Crystallography Open Database"}, "values": {"filled_shells": {"Y 4d": {"electrons_per_atom": 1.1, "centre_eV": -2.14, "lower_mark_eV": -4.2, "upper_mark_eV": -0.8}, "Ge 4s": {"electrons_per_atom": 0.5, "centre_eV": -6.39, "lower_mark_eV": -6.6, "upper_mark_eV": -5.8}, "Ge 4p": {"electrons_per_atom": 1.0, "centre_eV": -3.63, "lower_mark_eV": -4.1, "upper_mark_eV": -2.2}, "O 2p": {"electrons_per_atom": 5.0, "centre_eV": -1.73, "lower_mark_eV": -4.2, "upper_mark_eV": -0.4}}, "shares_within_0.3_eV_of_the_valence_band_top_percent": {"O 2p": 94, "Y 4d": 4, "the rest": 3}, "shares_within_0.3_eV_of_the_conduction_band_bottom_percent": {"Ge 4s": 11, "O 2p": 10, "Y 4d": 5, "Ge 4p": 1, "the rest": 74}, "shares_of_the_highest_filled_state_percent": {"O 2p": 92, "Y 4d": 5, "the rest": 2}, "shares_of_the_lowest_empty_state_percent": {"Ge 4s": 10, "O 2p": 7, "Y 4d": 4, "the rest": 78}}, "ground_state": {"method": "r²SCAN", "program": "our DFT code", "energy_above_hull_meV_per_atom": 0, "magnetic_order": "none"}, "notes_on_the_results": {"notes": ["The rest of the states lies in shells that aren't named, such as most elements' outer s, or in no orbital, as between the atoms. At the conduction-band bottom it is so large that the named shells are a poor description. Most metals' empty p shells aren't projected on, so their neighbours' counts and shares take in part of that weight."]}, "run_times": {"this_property": ["Our DFT code, r²SCAN single point with density of states (32 atoms, 5×5×5 k-mesh, 10×10×10 k-mesh for the density of states): 3.0 min on 16 vCPUs (AMD EPYC)."]}}